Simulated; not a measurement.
{"formula": "C26H24Cl2CoN8O10S2", "space_group": "P-1", "property": "magnetic ground state among collinear orders", "method": {"name": "r²SCAN+rVV10", "program": "dft", "known_error": "On insulators without a U in our tests, it told rightly whether a magnet has a net moment or is an antiferromagnet in 124 of 135, missed measured ordered moments by 0.4 μB on average, and gave an order to 9 of 22 that really have none. Its competing phases and elements may have used any of our builds. Put on one zero, their energies agreed within 0.13 meV per atom in nine of ten, but about one magnetic run in fifty ended in another state."}, "notes": ["The moments are spins alone, and a site's is that within a sphere whose radius is about 0.4 of its atom's shortest bond.", "A label such as N2 counts that element's sites, in the structure's order.", "Without a U, the gap in r²SCAN+rVV10 of a compound with moments on an open d shell can be several times too narrow."], "caution": "Some of these results are doubtful; see the notes after them.", "values": {"magnetic_order": "ferromagnetic", "kind_of_order_is_decided_in_this_method": false, "net_moment_μB_per_formula_unit": 3.0, "magnetisation_T": 0.047, "site_moments_μB": {"Co": 2.58, "N2": 0.03, "N4": 0.03}}, "structure": {"cell": {"a": 8.825, "b": 9.45, "c": 9.322, "alpha": 87.61, "beta": 89.32, "gamma": 74.19}, "sites": [["Co", "1a", 0, 0, 0], ["C", "2i", 0.0307, 0.7509, 0.5329], ["C", "2i", 0.0289, 0.4607, 0.2883], ["C", "2i", 0.068, 0.5684, 0.189], ["C", "2i", 0.1114, 0.2306, 0.3939], ["C", "2i", 0.1169, 0.5095, 0.6432], ["C", "2i", 0.1467, 0.6186, 0.552], ["C", "2i", 0.1743, 0.6934, 0.005], ["C", "2i", 0.2369, 0.9623, 0.7448], ["C", "2i", 0.2476, 0.7543, 0.8868], ["C", "2i", 0.2998, 0.0951, 0.0652], ["C", "2i", 0.3642, 0.8867, 0.6636], ["C", "2i", 0.3765, 0.6721, 0.8124], ["C", "2i", 0.4356, 0.7395, 0.6981], ["O", "2i", 0.1763, 0.0403, 0.1273], ["O", "2i", 0.3021, 0.8251, 0.3193], ["O", "2i", 0.4288, 0.1894, 0.6415], ["O", "2i", 0.4851, 0.5943, 0.3654], ["O", "2i", 0.4937, 0.7245, 0.1434], ["N", "2i", 0.0071, 0.2918, 0.8228], ["N", "2i", 0.0544, 0.7792, 0.0732], ["N", "2i", 0.1416, 0.3335, 0.3052], ["N", "2i", 0.1783, 0.8979, 0.8542], ["H", "2i", 0.0506, 0.8379, 0.462], ["H", "2i", 0.2028, 0.4041, 0.6611], ["H", "2i", 0.2047, 0.1287, 0.4067], ["H", "2i", 0.181, 0.0786, 0.7239], ["H", "2i", 0.2252, 0.9573, 0.1939], ["H", "2i", 0.2589, 0.6005, 0.4971], ["H", "2i", 0.2464, 0.1882, -0.0071], ["H", "2i", 0.3805, 0.01, 1.0047], ["H", "2i", 0.363, 0.1318, 0.1496], ["H", "2i", 0.4069, 0.9433, 0.5757], ["H", "2i", 0.4274, 0.5569, 0.8415], ["H", "2i", 0.465, 0.3223, 0.363], ["S", "2i", 0.2233, 0.5144, 0.0694], ["Cl", "2i", 0.4653, 0.7376, 0.2962]], "relaxed_in": "r²SCAN+rVV10", "starting_structure": "a measured one from the Crystallography Open Database"}, "ground_state": {"method": "r²SCAN+rVV10", "program": "dft", "energy_above_hull_meV_per_atom": 493}, "notes_on_the_results": {"notes": ["The magnetic order is undecided, since the lowest states are too close to rank with confidence. One of them has opposed spins and no net moment, and the values are for another. The spins lie 8.8 Å or more apart and hardly couple, so they would be paramagnetic at all but the lowest temperatures.", "This is the lowest state found from nine collinear starts. With the full k-points, and relaxed only where that promised a gain, the best other state, in which the share of Co–Co pairs that are opposed is all at 8.83 Å, all at 9.32 Å and none at 9.45 Å, lies within 0.1 meV per Co of it.", "Other spin states of Co were relaxed from the one that is given, of a net 3 μB per Co, with any net moment held. They kept its symmetry, so another distortion could lower them. The state of 1 μB lies 92 meV per Co lower. So the state of 3 μB, to which every other result here belongs, isn't the lowest."]}}